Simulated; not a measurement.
{"formula": "AgScS2", "space_group": "P-3m1", "property": "point defect", "of": {"defect": "Cl on S's site"}, "method": {"name": "r²SCAN supercell at one k-point, searched from several starting structures in PBEsol, corrected for its size, and set against HSE06's band edges", "program": "VASP 6.6.1, with our DFT code for the band edges and the permittivity, and pydefect 0.10.1 for the correction"}, "notes": ["Charges from +1 to −1 were calculated, in a supercell of 48 atoms whose images lie 9.8 Å apart. There, at one mean-value k-point, away from Γ, VASP relaxed ten defect structures with PBEsol, and then, with r²SCAN, the best at each charge that the defect held. A relaxation stops, often at its first step in the second functional, once it is predicted to gain under 4 meV more in the first or 8 meV in the second, and that gain is counted. One that runs out of steps may have up to 50 meV left. The size correction (after Kumagai and Oba) uses a static permittivity of 15 to 30 by axis.", "Only the nearest neighbours are listed, so longer bonds may be left out.", "The remaining notes are on the crystal's structure and ground state.", "r²SCAN puts Cu's and Ag's filled d levels too high, so such a compound's gap is typically 0.6 to 1.1 eV too narrow, and can close."], "caution": "Some of these results are doubtful; see the notes after them.", "values": {"host_band_gap_eV": 1.94, "stable_charges": [1, 0], "further_charges_may_be_stable": true, "transition_levels": [{"charges": "+1/0", "above_valence_band_eV": 1.92, "below_conduction_band_eV": 0.01, "kind": "shallow donor"}], "formation_energy_with_fermi_level_at_valence_band_top_eV": {"+1": -0.26, "0": 1.67}, "formation_energy_with_fermi_level_in_mid_gap_eV": 0.71, "growth_for_these_energies": {"favours_the_defect": "most", "chemical_potentials_from_elements_at_0_K_eV": {"Cl": -1.61, "S": -0.38}, "in_equilibrium_with": ["elemental Ag", "solid ScSCl from OQMD"]}}, "structure": {"cell": {"a": 3.718, "c": 6.434}, "sites": [["Ag", "1a", 0, 0, 0], ["Sc", "1b", 0, 0, 0.5], ["S", "2d", "1/3", "2/3", 0.2739]], "relaxed_in": "r²SCAN", "starting_structure": "a calculated one from the Open Quantum Materials Database"}, "ground_state": {"method": "r²SCAN", "program": "our DFT code", "energy_above_hull_meV_per_atom": 0, "magnetic_order": "none"}, "notes_on_the_results": {"notes": ["Aligned by the mean electrostatic potential, HSE06's valence-band top lies 0.39 eV below r²SCAN's, and its conduction-band bottom 0.26 eV above r²SCAN's, whose gap is 1.29 eV with the supercell's settings. Unless it is said below, a deep level stays put while those edges move, so its depth changes by that edge's shift.", "The level (+1/0) is shallow: no deeper state of its electron was found by a search that began in PBEsol, and a hydrogen-like model with a calculated band mass of 0.57 free-electron masses binds it by roughly 0.013 eV.", "At a charge of +1, it has 3 Sc at 2.65 Å and 3 Ag at 3.07 Å, where S had 3 Sc at 2.59 Å and 3 Ag at 2.78 Å.", "At a charge of −1 the extra electrons spread widely from each of the search's usual starting structures that settled in PBEsol, whose conduction band lies too low. So four distorted starting structures were relaxed again at a k-point where that band lies 0.09 eV higher. None gave a settled structure with those electrons localised in the gap. A DX centre isn't ruled out.", "Cl₂ is taken as no richer than at 1000 K and 1 bar, and all else is at 0 K. With the Fermi level less than 0.26 eV above the valence-band top its energy is below zero, so it would form until it had pushed the Fermi level back.", "Another form of this crystal is 4 meV per atom lower, so this one may be unstable to a distortion that this supercell can't hold."], "on_the_method": {"known_error": "Twenty donors' levels were 0.15 eV from measured ones on average, but the seven deeper than 0.1 eV were 0.4 off and the worst 1.4; formation energies were 0.5 eV off for Schottky and Frenkel pairs, nearly all in halides, and a like calculation of neutral oxygen vacancies was 0.8 eV off."}}, "run_times": {"this_property": ["Our DFT code, r²SCAN single point (4 atoms, 144 k-points): 7 s on 4 vCPUs (Intel Xeon).", "Our DFT code, HSE06 single point with band energies (4 atoms, 243 k-points, bands at 3 k-points): 30 s on 16 vCPUs (Intel Xeon).", "Our DFT code, r²SCAN single point with band energies (4 atoms, 288 k-points, bands at 4 k-points): 8 s on 4 vCPUs (Intel Xeon).", "Our DFT code, r²SCAN DFPT Γ-point phonons, permittivity and Born charges with their ground state (4 atoms, 243 k-points, further k-points of its own for the field's response): 41 s on 4 vCPUs (AMD EPYC).", "Our DFT code, r²SCAN DFPT Γ-point phonons with their ground state (4 atoms, 972 k-points): 13 s on 16 vCPUs (AMD EPYC).", "pydefect, finite-size charge corrections, 9 runs: 2 s each on 4 vCPUs (AMD EPYC), summing to 18 s.", "Its runs, timed or not, include those on the perfect crystal, and any on an element, but not those behind its hull of competing phases."]}}